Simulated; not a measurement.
{"formula": "Ca2ZnGe2O7", "space_group": "P-42_1m", "property": "phonon spectrum", "method": {"name": "harmonic phonons by finite displacements in r²SCAN", "program": "Our DFT code for the forces and phonopy 4.13 for the interpolation, with our own scripts for the force constants and sums", "known_error": "In our tests of r²SCAN, 11 of 136 crystals with a measured structure had an imaginary mode, and in 7 crystals whose lowest mode was at 20i to 73i cm⁻¹, VASP's lay within 9 cm⁻¹ of it."}, "notes": ["The force constants are from frozen waves at 9 distinct wavevectors, on a superlattice that is at least 15 Å across.", "The LO–TO splitting is from Born charges and ε∞ found by perturbation theory in our DFT code with r²SCAN.", "The optical frequencies at Γ are without the shift of the longitudinal modes.", "The zone's boundary is listed only where a wave doubles the cell.", "The dispersion's lines are in the reciprocal axes of the conventional cell, and run from Γ up to the wave that doubles the primitive cell. A point with * is interpolated, which is least sure for the lowest branches, and can make a real mode imaginary. At ζ = 0 the longitudinal modes have their shift for that direction. A mode with * that lies below the lowest calculated one may be the interpolation's own error.", "A negative frequency is an imaginary one.", "The remaining notes are on the crystal's structure and ground state.", "The gap in r²SCAN is typically 20 to 30% too narrow, by our tests."], "caution": "Some of these results are doubtful; see the notes after them.", "structure": {"cell": {"a": 7.959, "c": 5.155}, "sites": [["Ca", "4e", 0.1661, 0.6661, 0.4917], ["Zn", "2a", 0, 0, 0], ["Ge", "4e", 0.3549, 0.8549, 0.0568], ["O", "2c", 0, 0.5, 0.7985], ["O", "4e", 0.3604, 0.8604, 0.7234], ["O", "8f", 0.0864, 0.1732, 0.7747]], "relaxed_in": "r²SCAN", "starting_structure": "a measured one from the Crystallography Open Database"}, "values": {"has_imaginary_modes": true, "most_imaginary_frequency_cm-1": -76, "most_imaginary_at": "X", "highest_frequency_cm-1": 868, "optical_frequencies_at_gamma_cm-1": [-71, 37, 37, 46, 95, 95, 119, 120, 120, 121, 124, 124, 140, 141, 141, 147, 149, 167, 178, 182, 184, 184, 207, 211, 214, 214, 226, 226, 226, 242, 246, 256, 256, 266, 283, 283, 301, 301, 307, 307, 324, 363, 409, 409, 416, 449, 469, 469, 488, 492, 507, 524, 524, 526, 542, 722, 722, 723, 723, 743, 772, 774, 778, 778, 803, 806, 812, 858, 858], "highest_longitudinal_frequency_at_gamma_cm-1": 868, "frequencies_at_zone_boundary_cm-1": {"X": [-76, -76, 59, 59, 63, 63, 89, 89, 102, 102, 116, 116, 119, 119, 137, 137, 148, 148, 154, 154, 161, 161, 190, 190, 192, 192, 206, 206, 216, 216, 226, 226, 244, 244, 258, 258, 280, 280, 289, 289, 321, 321, 333, 333, 406, 406, 414, 414, 458, 458, 485, 485, 501, 501, 523, 523, 537, 537, 723, 723, 734, 734, 771, 771, 774, 774, 800, 800, 808, 808, 863, 863], "R": [-58, -58, 55, 55, 79, 79, 87, 87, 98, 98, 101, 101, 119, 119, 123, 123, 137, 137, 145, 145, 157, 157, 176, 176, 189, 189, 201, 201, 216, 216, 221, 221, 238, 238, 263, 263, 284, 284, 301, 301, 310, 310, 327, 327, 367, 367, 398, 398, 464, 464, 482, 482, 501, 501, 532, 532, 557, 557, 722, 722, 738, 738, 759, 759, 788, 788, 801, 801, 819, 819, 850, 850], "A": [-57, -57, -16, -16, 84, 84, 92, 92, 101, 101, 105, 105, 126, 126, 133, 133, 137, 137, 141, 141, 146, 146, 181, 181, 182, 182, 204, 204, 206, 206, 226, 226, 241, 241, 270, 270, 275, 275, 297, 297, 315, 315, 318, 318, 386, 386, 387, 387, 470, 470, 478, 478, 499, 499, 534, 534, 555, 555, 721, 721, 740, 740, 776, 776, 776, 776, 806, 806, 810, 810, 851, 851], "M": [-38, -38, -24, -24, 71, 71, 83, 83, 84, 84, 101, 101, 112, 112, 148, 148, 153, 153, 162, 162, 164, 164, 185, 185, 187, 187, 202, 202, 203, 203, 227, 227, 260, 260, 263, 263, 266, 266, 307, 307, 315, 315, 328, 328, 401, 401, 417, 417, 468, 468, 470, 470, 504, 504, 524, 524, 537, 537, 722, 722, 737, 737, 770, 770, 775, 775, 798, 798, 808, 808, 863, 863], "Z": [-34, -34, 34, 69, 69, 72, 82, 93, 93, 105, 105, 105, 111, 117, 117, 126, 126, 127, 131, 133, 165, 170, 170, 172, 180, 204, 204, 206, 216, 219, 219, 241, 243, 263, 268, 268, 270, 282, 282, 290, 303, 320, 320, 320, 358, 391, 391, 397, 457, 471, 471, 488, 493, 511, 529, 529, 564, 564, 722, 722, 722, 722, 756, 781, 790, 791, 793, 793, 808, 839, 850, 850]}, "dispersion_cm-1": {"(ζ, 0, 0)": {"ζ = 0": [-71, 0, 0, 0, 37, 38, 46, 95, 106, 119, 120, 121, 123, 124, 140, 140, 141, 147, 149, 151, 167, 178, 182, 184, 186, 207, 211, 214, 221, 226, 226, 227, 242, 246, 256, 264, 266, 283, 284, 301, 301, 307, 324, 363, 385, 409, 416, 421, 449, 469, 484, 488, 492, 507, 524, 526, 526, 542, 722, 723, 723, 743, 769, 772, 774, 778, 794, 803, 806, 812, 858, 868], "ζ = 1/4*": [-81, -40, 27, 36, 55, 66, 71, 92, 97, 104, 115, 118, 122, 124, 138, 143, 145, 149, 151, 157, 162, 172, 176, 184, 195, 203, 204, 214, 216, 220, 226, 228, 241, 254, 257, 260, 266, 280, 287, 298, 312, 313, 326, 352, 394, 410, 414, 419, 452, 466, 484, 487, 495, 506, 522, 525, 531, 541, 722, 723, 726, 740, 770, 772, 773, 777, 796, 804, 805, 811, 859, 866], "ζ = 1/3*": [-83, -56, 38, 47, 62, 76, 82, 85, 97, 101, 112, 118, 120, 124, 138, 142, 146, 151, 152, 156, 158, 171, 178, 185, 196, 199, 204, 212, 215, 218, 226, 228, 241, 254, 257, 257, 270, 282, 286, 296, 316, 317, 327, 345, 398, 410, 413, 417, 454, 463, 484, 486, 497, 504, 522, 524, 533, 540, 722, 723, 728, 739, 770, 771, 773, 776, 797, 803, 806, 810, 860, 865], "ζ = 1/2": [-76, -76, 59, 59, 63, 63, 89, 89, 102, 102, 116, 116, 119, 119, 137, 137, 148, 148, 154, 154, 161, 161, 190, 190, 192, 192, 206, 206, 216, 216, 226, 226, 244, 244, 258, 258, 280, 280, 289, 289, 321, 321, 333, 333, 406, 406, 414, 414, 458, 458, 485, 485, 501, 501, 523, 523, 537, 537, 723, 723, 734, 734, 771, 771, 774, 774, 800, 800, 808, 808, 863, 863]}, "(ζ, ζ, 0)": {"ζ = 0": [-71, 0, 0, 0, 37, 38, 46, 95, 106, 119, 120, 121, 123, 124, 140, 140, 141, 147, 149, 151, 167, 178, 182, 184, 186, 207, 211, 214, 221, 226, 226, 227, 242, 246, 256, 264, 266, 283, 284, 301, 301, 307, 324, 363, 385, 409, 416, 421, 449, 469, 484, 488, 492, 507, 524, 526, 526, 542, 722, 723, 723, 743, 769, 772, 774, 778, 794, 803, 806, 812, 858, 868], "ζ = 1/4*": [-83, -22, 21, 51, 52, 81, 86, 86, 90, 102, 106, 112, 113, 115, 131, 144, 149, 149, 153, 159, 161, 177, 178, 187, 195, 197, 205, 211, 212, 213, 224, 229, 245, 258, 259, 267, 268, 269, 290, 305, 306, 319, 327, 343, 396, 411, 413, 418, 454, 469, 476, 484, 498, 507, 522, 524, 534, 540, 722, 722, 729, 741, 769, 772, 774, 776, 796, 803, 805, 810, 860, 865], "ζ = 1/2": [-38, -38, -24, -24, 71, 71, 83, 83, 84, 84, 101, 101, 112, 112, 148, 148, 153, 153, 162, 162, 164, 164, 185, 185, 187, 187, 202, 202, 203, 203, 227, 227, 260, 260, 263, 263, 266, 266, 307, 307, 315, 315, 328, 328, 401, 401, 417, 417, 468, 468, 470, 470, 504, 504, 524, 524, 537, 537, 722, 722, 737, 737, 770, 770, 775, 775, 798, 798, 808, 808, 863, 863]}, "(0, 0, ζ)": {"ζ = 0": [-71, 0, 0, 0, 37, 37, 46, 95, 95, 119, 120, 120, 121, 124, 124, 140, 141, 141, 147, 150, 167, 178, 184, 184, 197, 207, 211, 214, 214, 226, 226, 237, 242, 256, 256, 256, 266, 283, 283, 301, 307, 307, 324, 333, 363, 409, 409, 417, 449, 469, 469, 488, 492, 507, 524, 524, 542, 583, 722, 722, 723, 723, 743, 774, 778, 778, 786, 803, 812, 846, 858, 858], "ζ = 1/4": [-61, -8, -8, 52, 52, 64, 92, 96, 96, 113, 113, 120, 120, 120, 124, 126, 132, 132, 137, 137, 150, 175, 175, 176, 191, 206, 212, 212, 212, 219, 219, 229, 243, 262, 265, 265, 279, 282, 282, 299, 311, 312, 312, 326, 360, 400, 400, 405, 454, 470, 470, 488, 493, 509, 527, 527, 550, 577, 722, 722, 722, 722, 748, 782, 786, 786, 788, 794, 811, 843, 854, 854], "ζ = 1/2": [-34, -34, 34, 69, 69, 72, 82, 93, 93, 105, 105, 105, 111, 117, 117, 126, 126, 127, 131, 133, 165, 170, 170, 172, 180, 204, 204, 206, 216, 219, 219, 241, 243, 263, 268, 268, 270, 282, 282, 290, 303, 320, 320, 320, 358, 391, 391, 397, 457, 471, 471, 488, 493, 511, 529, 529, 564, 564, 722, 722, 722, 722, 756, 781, 790, 791, 793, 793, 808, 839, 850, 850]}}, "density_of_states": {"bin_width_cm-1": 50, "percent_of_modes": [2, 8, 14, 9, 11, 8, 6, 3, 2, 7, 5, 2, 0, 0, 6, 7, 4, 3], "percent_imaginary": 2.8}, "mean_frequency_cm-1": null, "zero_point_energy_meV_per_atom": null, "vibrational_entropy_J_per_K_mol_atoms": null, "isochoric_heat_capacity_J_per_K_mol_atoms": null}, "ground_state": {"method": "r²SCAN", "program": "our DFT code", "energy_above_hull_meV_per_atom": 29, "magnetic_order": "none"}, "notes_on_the_results": {"notes": ["There are imaginary modes at 9 of the 9 wavevectors that were calculated. The lowest calculated mode is 76i cm⁻¹ at X. It has 61% of its kinetic energy on O and 31% on Ca, and moves the atoms mostly perpendicular to c. O moves furthest. So the crystal would distort at 0 K, unless zero-point motion prevents it. Heat can make such a structure stable, which harmonic phonons can't show.", "The sums over the modes don't count as values, since they need every mode to be real. With every imaginary mode, which is 2.8% of all, taken as a real one of the same size, the sums over the zone give a mean frequency of 353 cm⁻¹, a zero-point energy of 65.6 meV per atom, and at 298 K an entropy of 22.7 and a heat capacity of 19.0 J/(K·mol of atoms). The lowest gap in the spectrum runs from 421 to 449 cm⁻¹."]}, "run_times": {"this_property": ["Our DFT code, r²SCAN single point, 23 runs (24 atoms, 32 k-points): 22 to 32 s each on 4 vCPUs (AMD EPYC), summing to 11 min.", "Our DFT code, r²SCAN single point, 70 runs (48 atoms, 16 k-points): 16 to 62 s each on 16 vCPUs, summing to 24 min.", "Our DFT code, r²SCAN single point, 40 runs (96 atoms): from 24 s to 41 s (both of those: 8 k-points) on 16 vCPUs (AMD EPYC), summing to 21 min.", "Our DFT code, r²SCAN DFPT permittivity and Born charges with their ground state (24 atoms, 24 k-points, further k-points of its own for the field's response): 24 s on 16 vCPUs (AMD EPYC).", "phonopy, phonon spectrum and thermal properties from given force constants (24 atoms): 4 s on 4 vCPUs (AMD EPYC).", "phonopy, phonon density of states from given force constants (24 atoms): 3 s on 4 vCPUs (AMD EPYC).", "phonopy, phonon dispersion from given force constants (24 atoms): 2 s on 4 vCPUs (AMD EPYC).", "Together these used 13 vCPU-hours."]}}